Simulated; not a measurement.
{"formula": "Ca2YAgTe4", "space_group": "P2/m", "property": "refractive index and optical absorption", "method": {"name": "r²SCAN+rVV10 by independent particles, moved to HSE06's gap, without excitons, local fields, phonons or spin–orbit coupling", "program": "dft", "known_error": "In our tests on 54 crystals with direct gaps over 1.2 eV, it missed the refractive index measured below the gap by 3% on average, while Abbe numbers were about a quarter too high, and absorption near the edge was often only half the measured."}, "notes": ["If p, d or f levels of Te form a band edge, spin–orbit coupling mixes them, which can brighten a weak or forbidden transition, though not one that parity forbids, and can shrink the spread between polarisations.", "The onsets share the error of HSE06's gap. In our tests on 80 compounds of Cu or Ag, HSE06 missed the measured gap by 0.35 eV on average, and was usually too narrow.", "Coordinates of k are in the reciprocal axes of the conventional cell.", "The remaining notes are on the crystal's structure and ground state.", "r²SCAN+rVV10 puts Cu's and Ag's filled d levels too high, so such a compound's gap is typically 0.6 to 1.1 eV too narrow, and can close."], "caution": "Some of these results are doubtful; see the notes after them.", "structure": {"cell": {"a": 7.625, "b": 4.421, "c": 7.646, "beta": 109.69}, "sites": [["Ag", "1a", 0, 0, 0], ["Ca", "1e", 0.5, 0.5, 0], ["Ca", "1g", 0.5, 0, 0.5], ["Y", "1f", 0, 0.5, 0.5], ["Te", "2m", 0.2437, 0, 0.7455], ["Te", "2n", 0.2371, 0.5, 0.2452]], "relaxed_in": "r²SCAN+rVV10", "starting_structure": "a calculated one from the Alexandria database"}, "values": {"refractive_index_at_long_wavelengths": 2.74, "electronic_permittivity": 7.52, "refractive_index_at_589_nm": 3.1, "refractive_index_at_589_nm_by_polarisation": {"at 45° from a": 3.05, "along b": 3.08, "at 25° from c": 3.17}, "birefringence_at_long_wavelengths": 0.044, "birefringence_at_589_nm": 0.119, "abbe_number": null, "onset_of_direct_absorption_at_1_per_μm_eV": 2.25, "onset_above_band_gap_eV": 1.12, "onset_of_direct_absorption_at_10_per_μm_eV": 2.77, "direct_absorption_at_589_nm_per_μm": 0.58, "efficiency_of_an_ideal_solar_cell_0.5_μm_thick_by_direct_absorption_percent": 11.3}, "ground_state": {"method": "r²SCAN+rVV10", "program": "dft", "energy_above_hull_meV_per_atom": 62, "magnetic_order": "none"}, "notes_on_the_results": {"notes": ["Every transition is moved up by 0.39 eV, which makes the least direct gap 1.51 eV, as in HSE06. The band gap in HSE06 is 1.13 eV, and without phonons nothing is absorbed between the two.", "The transition across r²SCAN+rVV10's least direct gap, at a point near k = (0.04, 0, −0.15), is weak: its Kane energy 2|p|²/m is 0.06 eV, as a mean over polarisations. The first transition at that point whose mean Kane energy is 1 eV or more lies 1.52 eV higher.", "Direct absorption that is under 1 per μm, but can still matter in a thick piece, begins at the least direct gap of 1.51 eV.", "Some polarisation reaches 1 per μm at 2.17 eV, and at 2.38 eV all of them do, a spread of 0.21 eV. The first polarisation lies along b and the last at 41° from a, 90° apart.", "Up to 9 eV, the mean ε₂, smoothed by 0.1 eV, has peaks of 9.8 at 3.8 eV, 10 at 4.8 eV and 11 at 5.9 eV.", "Light of 589 nm lies above the direct gap, so the index there is the real part of a complex one, which we haven't tested and which can change fast with the wavelength. The mean index rises by 0.4307 from 656 to 486 nm, for an Abbe number of 4.9, which doesn't count, since the crystal absorbs at or near those wavelengths.", "Sunlight (AM1.5G) offers 43.3 mA/cm² above the band gap of 1.13 eV, of which a film 500 nm thick on a mirror, with no reflection at its front, absorbs 15.2 by direct transitions. With only the radiative loss of a perfect absorber with that gap, a film's efficiency would be 11.3%. With so indirect a gap a real film also absorbs with a phonon's help, as silicon does, and could be far more efficient.", "Spin–orbit coupling, which is left out, narrows the least direct gap by 0.30 eV, and may move the onsets by as much. The absorption at 589 nm could then be much stronger. A solar cell's efficiency could be far from this one."]}, "run_times": {"this_property": ["HSE06 single point with band energies (8 atoms, 54 k-points, bands at 6 k-points): 19 s on 16 vCPUs (AMD EPYC).", "HSE06 single point (8 atoms, 54 k-points): 18 s on 16 vCPUs (AMD EPYC).", "r²SCAN+rVV10 single point with independent-particle optics (8 atoms, 128 k-points, 115 bands, k·p interpolation between the k-points): 77 s on 4 vCPUs (AMD EPYC).", "r²SCAN+rVV10 single point with independent-particle optics (8 atoms, 128 k-points, 1 k-point for the optics, 29 empty bands): 32 s on 4 vCPUs (AMD EPYC).", "Together these used 17 vCPU-minutes."]}}